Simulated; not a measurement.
{"formula": "Li3GaAs2", "space_group": "Ibam", "property": "effective masses", "method": {"name": "r²SCAN without spin–orbit coupling or phonons, as the bare bands' conductivity masses, averaged over each edge's carriers at 300 K", "program": "The DFT code and BoltzTraP2 26.3.1", "known_error": "In our tests against HSE06 with spin–orbit coupling, r²SCAN's mean masses were 8% off for the electrons of 12 semiconductors and 13% off for the holes of nine, which were mostly too light."}, "notes": ["A carrier's mass is the harmonic mean over directions.", "The distance to the next band is the least at one k-point, among the states within 0.1 eV of the edge.", "Coordinates of k are in the reciprocal axes of the conventional cell."], "caution": "The crystal's structure or ground state is in some doubt; see the notes after the results.", "structure": {"cell": {"a": 5.407, "b": 12.939, "c": 6.175}, "sites": [["Li", "4a", 0, 0, 0.25], ["Li", "8j", 0.239, 0.1806, 0], ["Ga", "4b", 0.5, 0, 0.25], ["As", "8j", 0.2337, 0.3827, 0]], "relaxed_in": "r²SCAN", "starting_structure": "a calculated one from the Open Quantum Materials Database"}, "values": {"electron_mass_mₑ": 0.34, "electron_masses_by_direction_mₑ": {"along b": 0.28, "along c": 0.38, "along a": 0.41}, "electron_density_of_states_mass_mₑ": 0.34, "effective_density_of_conduction_states_at_300_K_per_cm3": 5e+18, "conduction_bottom_at": "zone-boundary point k = (0, 1, 0)", "distance_to_the_next_conduction_band_eV": 1.44, "hole_mass_mₑ": 0.48, "hole_masses_by_direction_mₑ": {"along c": 0.33, "along a": 0.45, "along b": 1.1}, "hole_density_of_states_mass_mₑ": 1.5, "effective_density_of_valence_states_at_300_K_per_cm3": 4.5e+19, "valence_top_at": "Γ", "distance_to_the_next_valence_band_eV": 0.01}, "ground_state": {"method": "r²SCAN", "program": "dft", "energy_above_hull_meV_per_atom": 59, "magnetic_order": "none"}, "notes_on_the_results": {"notes": ["The remaining notes are on the crystal's structure and ground state.", "The crystal lies 59 meV per atom above another structure of this formula, one from our own calculations in space group I-42d.", "In r²SCAN, a gap as narrow as this crystal's is often half the real one, or less."]}, "run_times": {"this_property": ["r²SCAN single point with band energies (12 atoms, 120 k-points, bands at 48 k-points): 13 s on 4 vCPUs (AMD EPYC).", "r²SCAN single point with band energies, 5 runs (12 atoms, 120 k-points): from 10 s (bands at 258 k-points) to 11 s (bands at 320 k-points) on 16 vCPUs (AMD EPYC), summing to 52 s.", "BoltzTraP2, band interpolation and Boltzmann transport (12 atoms, 4 bands, 784 irreducible k-points): 19 s on 4 vCPUs (Intel Xeon).", "Together these used 16 vCPU-minutes."]}}